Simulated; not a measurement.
{"material": "amorphous SiO₂/largely crystalline HfO₂ with an oxide layer of Pr", "family": "dipole layers between amorphous silica and largely crystalline hafnia", "design": {"dopant": "Pr", "codopant": null, "share": 50}, "added_cations_1e14_per_cm2": {"Pr": 7.26}, "method": "Learned potentials made this structure. NEP89 quenched the two films, and PET-MAD relaxed them, and then, with every mass set to 25 u, melted the middle of the stack at 5000 K, held it at 3200 K for 4.5 ps, cooled it to 1400 K in 9 ps and then to 100 K, and relaxed it. r²SCAN in our DFT code at 500 eV (PAW, Γ point, dipole correction) then relaxed it for up to 12 steps, towards 0.12 eV/Å. Atoms tagged 0 stayed where the potentials put them, and those tagged 2 moved as one body. The undoped stacks' and crystalline oxides' values were calculated beforehand in our DFT code, with the same PAW files. A threshold shift is the vacuum step of a blank, which is the same stack with a layer of HfO₂, less this stack's. The learned potential is poor for open 4f shells, so it melted La in place of Pr, and only the DFT relaxation tells the two apart. There Pr is trivalent, with its 4f electrons held in the core, so their levels are left out of the gap.", "check_against_measurements": "This method missed its check: for six elements, differences between mean shifts were 0.32 V off, where 0.25 was allowed and predicting no change gives 0.44. That supports a large change's direction, and not its size. The other quantities are unchecked. No measured shift was compared for Pr.", "limits": "There is no silicon channel, gate metal or fixed charge, and the layer was put at the interface by hand. The potentials have no explicit long-range electrostatics. PET-MAD's energies favour large dipoles more than r²SCAN's do, so it probably exaggerates differences between layers. The slab's free faces can set its gap. The melt's height is fixed by an assumed volume for each oxide, which the added thickness mostly repeats.", "note": "This is one small glass. Its step scatters from glass to glass by 0.6 to 1.2 V, depending on the layer, so only the mean of many is a prediction. A state's shares are as our DFT code divides it among the atoms, and another division would give other shares.", "caution": "Some of these results are doubtful; see the notes after them.", "zero_of_the_shifts": "The blank only adds HfO₂ to HfO₂, which should shift nothing, yet its vacuum step lies 0.26 ± 0.05 V from that of the stack with no layer, for an unknown cause. So the zero of these shifts is unsure by about that much, and those from the blank were mostly more negative than the measured ones.", "threshold_shift_of_all_cells_V": {"mean": -0.682, "standard_error": 0.071, "cells": 128, "mean_from_the_stack_with_no_layer": -0.417}, "r2SCAN": {"vacuum_step_hafnia_less_silica_eV": -0.902, "slab_gap_eV": 3.073, "highest_filled_state_shares": {"O": 0.95, "Si": 0.02, "Hf": 0.01, "Pr": 0.02}, "lowest_empty_state_shares": {"O": 0.5, "Si": 0.44, "Hf": 0.0, "Pr": 0.06}, "threshold_shift_V": 0.135, "largest_force_left_eV_per_angstrom": 0.19, "dopants": {"Pr": {"effective_coordination_number": 5.72, "oxygen_bond_angstrom": 2.431, "share_of_its_oxygens_on_Si": 0.56, "share_of_its_oxygens_on_Hf": 0.64}}, "Si_O_Si_bridges": 37, "oxygens_on_one_Si": 21, "O_O_bonds": 0}, "structure_from_the_learned_potentials": {"cell_angstrom": [10.5, 10.5, 30.0], "elements": "O Si Si O O Si Si O O Si O O O O O O Si Si O O O O O Si O O O O O Si O O Si Si Si O O O O O Si O Si O O Si O Si O O O O O O Si Si Si O Si O Si O O O O O Si Si Si O O O O O Hf O O O O O Hf O Hf O Hf O O O O Hf O O O O O Hf O Hf Hf O Hf O O Hf Hf O O O O Hf O O Hf O O Hf Hf O Hf Hf O Hf Hf O O O Hf O O O O Hf O Hf O O Hf Hf O O O O O O Pr Pr O O O Pr O O Pr Pr Pr O O O O O O Pr Pr O", "tags": "10001001011011011111001100001111101001110010110010011001110010110010011122221221212122121122222112222121121211221221121211111121211221122211111111111111111111111111", "positions_angstrom": [[5.979, 3.237, 12.503], [0.858, 0.258, 6.777], [0.683, 7.931, 6.429], [0.767, 7.976, 8.059], [0.899, 6.381, 18.63], [5.648, 7.048, 6.684], [1.409, 3.101, 6.842], [9.29, 7.393, 13.732], [6.904, 7.275, 5.631], [6.627, 1.766, 12.286], [1.79, 2.274, 11.057], [8.52, 2.298, 8.305], [3.196, 4.393, 10.074], [7.999, 1.287, 13.208], [2.857, 6.079, 8.149], [5.461, 0.71, 12.53], [0.006, 8.421, 13.723], [2.274, 8.934, 15.532], [9.934, 6.988, 11.016], [4.757, 8.623, 11.797], [10.346, 3.455, 6.584], [1.143, 9.414, 5.895], [5.022, 5.726, 13.08], [0.931, 6.727, 11.644], [4.306, 6.373, 6.028], [8.108, 4.556, 7.083], [7.948, 8.412, 7.716], [8.141, 2.042, 5.831], [7.075, 9.675, 14.562], [7.937, 2.812, 9.778], [9.234, 3.178, 10.646], [2.069, 6.848, 10.467], [8.77, 5.856, 13.943], [8.178, 8.204, 6.095], [8.419, 10.481, 14.191], [1.36, 10.481, 8.3], [1.685, 6.778, 5.901], [3.806, 1.743, 9.712], [6.191, 9.156, 9.689], [1.156, 8.006, 12.657], [8.206, 0.493, 6.385], [6.148, 6.028, 7.832], [7.911, 2.657, 17.11], [6.993, 0.261, 7.48], [6.378, 8.202, 16.636], [5.634, 7.91, 10.661], [1.627, 2.932, 8.429], [8.802, 3.104, 6.908], [0.677, 9.577, 10.612], [5.395, 8.51, 7.413], [6.852, 3.969, 9.334], [7.188, 1.684, 10.722], [5.989, 10.189, 18.562], [9.749, 0.4, 6.899], [2.838, 5.842, 6.555], [2.632, 2.855, 9.773], [8.411, 6.38, 11.051], [8.388, 5.421, 12.385], [6.639, 9.308, 8.148], [1.596, 1.596, 6.209], [5.043, 4.182, 13.508], [2.412, 4.269, 6.269], [7.057, 7.326, 11.283], [2.25, 10.404, 14.842], [9.667, 7.594, 5.906], [8.064, 9.692, 5.39], [3.254, 5.975, 9.72], [0.899, 9.18, 9.15], [7.376, 5.182, 8.4], [8.302, 5.98, 9.466], [9.058, 0.05, 15.695], [4.679, 6.748, 9.984], [4.584, 6.555, 22.798], [4.254, 8.304, 24.609], [3.106, 10.055, 24.183], [7.063, 4.805, 24.563], [1.089, 8.332, 20.688], [9.507, 8.308, 24.606], [7.106, 10.058, 22.604], [3.038, 1.606, 20.421], [0.442, 1.305, 23.077], [0.448, 2.95, 18.895], [5.699, 4.804, 23.085], [8.546, 10.224, 18.377], [3.109, 3.055, 24.181], [1.811, 4.81, 24.559], [2.122, 8.979, 17.151], [7.112, 6.549, 22.602], [7.978, 2.479, 18.741], [9.69, 1.357, 19.266], [4.582, 3.055, 22.79], [4.58, 10.058, 22.799], [9.833, 6.559, 22.794], [1.81, 1.305, 24.549], [9.506, 4.81, 24.61], [1.9, 10.254, 20.439], [5.404, 3.163, 19.016], [8.362, 6.555, 24.186], [5.697, 1.307, 23.088], [9.504, 1.301, 24.605], [8.36, 3.056, 24.192], [3.633, 8.105, 15.251], [1.856, 3.059, 22.597], [4.544, 1.175, 19.149], [7.019, 6.186, 16.863], [7.112, 3.056, 22.605], [3.567, 9.828, 19.526], [9.832, 3.059, 22.801], [0.546, 1.335, 20.971], [1.681, 3.127, 20.46], [9.826, 10.055, 22.788], [7.065, 8.305, 24.555], [1.374, 4.03, 13.942], [1.856, 10.052, 22.596], [1.861, 6.555, 22.597], [7.085, 3.1, 20.467], [7.55, 6.602, 20.572], [4.251, 1.31, 24.609], [7.229, 9.923, 20.356], [3.108, 6.554, 24.184], [2.912, 4.472, 19.637], [7.266, 10.098, 16.786], [4.787, 5.174, 19.294], [6.829, 1.58, 16.558], [0.73, 4.846, 21.037], [6.474, 6.453, 18.913], [0.447, 4.809, 23.082], [7.423, 6.146, 14.825], [1.813, 8.307, 24.554], [4.866, 5.586, 17.274], [8.604, 8.265, 20.181], [8.36, 10.054, 24.185], [7.063, 1.309, 24.564], [1.861, 6.408, 20.35], [6.129, 8.313, 20.988], [4.253, 4.801, 24.604], [0.446, 8.309, 23.078], [5.695, 8.306, 23.085], [0.701, 0.049, 18.786], [5.87, 1.218, 20.86], [5.838, 4.817, 20.999], [8.302, 4.732, 20.351], [9.727, 9.851, 13.333], [7.702, 4.247, 16.925], [3.619, 0.373, 11.484], [5.559, 7.735, 13.938], [1.094, 5.34, 12.424], [1.65, 3.739, 15.957], [3.71, 6.878, 19.729], [1.114, 1.282, 16.242], [9.493, 2.366, 16.812], [8.873, 6.712, 17.33], [4.119, 3.487, 16.383], [10.281, 8.368, 18.272], [4.284, 8.281, 17.933], [0.622, 2.272, 13.747], [5.683, 3.904, 14.96], [3.498, 1.52, 17.461], [0.751, 8.33, 15.159], [3.43, 3.692, 13.759], [8.405, 1.141, 20.755], [10.264, 4.731, 17.279], [10.258, 1.526, 11.739], [9.934, 4.959, 14.652]]}, "structure_after_r2SCAN": {"cell_angstrom": [10.5, 10.5, 30.0], "elements": "O Si Si O O Si Si O O Si O O O O O O Si Si O O O O O Si O O O O O Si O O Si Si Si O O O O O Si O Si O O Si O Si O O O O O O Si Si Si O Si O Si O O O O O Si Si Si O O O O O Hf O O O O O Hf O Hf O Hf O O O O Hf O O O O O Hf O Hf Hf O Hf O O Hf Hf O O O O Hf O O Hf O O Hf Hf O Hf Hf O Hf Hf O O O Hf O O O O Hf O Hf O O Hf Hf O O O O O O Pr Pr O O O Pr O O Pr Pr Pr O O O O O O Pr Pr O", "tags": "10001001011011011111001100001111101001110010110010011001110010110010011122221221212122121122222112222121121211221221121211111121211221122211111111111111111111111111", "positions_angstrom": [[5.976, 3.361, 12.28], [0.858, 0.258, 6.777], [0.683, 7.931, 6.429], [0.767, 7.976, 8.059], [0.874, 6.679, 18.152], [5.648, 7.048, 6.684], [1.409, 3.101, 6.842], [9.287, 7.485, 13.606], [6.904, 7.275, 5.631], [6.572, 1.852, 12.185], [1.666, 2.475, 11.136], [8.52, 2.298, 8.305], [3.158, 4.457, 10.1], [7.995, 1.412, 13.068], [2.857, 6.079, 8.149], [5.413, 0.859, 12.613], [-0.033, 8.538, 13.546], [2.29, 9.193, 15.102], [9.896, 7.141, 10.901], [4.71, 8.755, 11.748], [10.346, 3.455, 6.584], [1.143, 9.414, 5.895], [4.923, 5.832, 12.813], [0.888, 6.833, 11.519], [4.306, 6.373, 6.028], [8.108, 4.556, 7.083], [7.948, 8.412, 7.716], [8.141, 2.042, 5.831], [7.054, 9.759, 14.294], [7.903, 2.797, 9.76], [9.165, 3.184, 10.65], [2.046, 6.975, 10.372], [8.726, 5.958, 13.766], [8.178, 8.204, 6.095], [8.396, 10.575, 13.983], [1.36, 10.481, 8.3], [1.685, 6.778, 5.901], [3.691, 1.747, 9.903], [6.191, 9.218, 9.674], [1.148, 8.091, 12.537], [8.206, 0.493, 6.385], [6.148, 6.028, 7.832], [7.857, 2.838, 16.707], [6.993, 0.261, 7.48], [6.253, 8.36, 16.303], [5.584, 8.006, 10.625], [1.627, 2.932, 8.429], [8.802, 3.104, 6.908], [0.577, 9.689, 10.568], [5.395, 8.51, 7.413], [6.852, 3.969, 9.334], [7.121, 1.641, 10.631], [5.831, 10.431, 18.14], [9.749, 0.4, 6.899], [2.838, 5.842, 6.555], [2.576, 2.906, 9.837], [8.383, 6.499, 10.954], [8.388, 5.495, 12.231], [6.639, 9.308, 8.148], [1.596, 1.596, 6.209], [5.01, 4.3, 13.258], [2.412, 4.269, 6.269], [7.018, 7.416, 11.236], [2.314, 10.513, 14.14], [9.667, 7.594, 5.906], [8.064, 9.692, 5.39], [3.241, 6.028, 9.712], [0.899, 9.18, 9.15], [7.376, 5.182, 8.4], [8.296, 6.031, 9.406], [9.04, 0.095, 15.487], [4.645, 6.843, 9.946], [4.438, 6.84, 22.387], [4.108, 8.59, 24.198], [2.96, 10.34, 23.772], [6.917, 5.09, 24.152], [0.948, 8.619, 20.215], [9.362, 8.593, 24.195], [6.96, 10.344, 22.192], [2.888, 1.893, 19.985], [0.296, 1.59, 22.666], [0.291, 3.271, 18.548], [5.553, 5.09, 22.674], [8.385, 10.439, 18.09], [2.963, 3.34, 23.77], [1.665, 5.096, 24.148], [2.178, 9.605, 16.664], [6.966, 6.834, 22.19], [7.772, 2.67, 18.334], [9.557, 1.648, 18.851], [4.436, 3.34, 22.379], [4.434, 10.343, 22.388], [9.687, 6.844, 22.382], [1.664, 1.59, 24.138], [9.361, 5.096, 24.199], [1.764, 10.545, 20.021], [5.22, 3.442, 18.568], [8.216, 6.841, 23.775], [5.551, 1.593, 22.677], [9.359, 1.586, 24.194], [8.214, 3.342, 23.78], [3.564, 8.216, 14.999], [1.71, 3.344, 22.186], [4.402, 1.434, 18.749], [6.954, 6.366, 16.597], [6.966, 3.341, 22.194], [3.438, 10.105, 19.141], [9.686, 3.344, 22.39], [0.408, 1.613, 20.561], [1.538, 3.42, 20.079], [9.68, 10.341, 22.377], [6.92, 8.59, 24.144], [1.331, 4.042, 13.674], [1.71, 10.338, 22.185], [1.715, 6.84, 22.186], [6.949, 3.365, 20.054], [7.451, 6.878, 20.191], [4.105, 1.595, 24.198], [7.123, 10.21, 19.963], [2.963, 6.84, 23.773], [2.769, 4.764, 19.268], [7.153, 10.272, 16.469], [4.643, 5.458, 18.933], [6.824, 1.747, 16.104], [0.578, 5.149, 20.627], [6.337, 6.72, 18.572], [0.301, 5.095, 22.671], [7.344, 6.304, 14.564], [1.667, 8.592, 24.142], [4.743, 5.871, 16.928], [8.523, 8.51, 19.806], [8.214, 10.34, 23.774], [6.917, 1.595, 24.153], [1.73, 6.684, 19.921], [6.027, 8.604, 20.573], [4.107, 5.086, 24.193], [0.3, 8.594, 22.667], [5.549, 8.592, 22.674], [0.573, 0.345, 18.347], [5.724, 1.491, 20.439], [5.696, 5.068, 20.605], [8.156, 4.985, 19.938], [9.667, 9.932, 13.096], [7.723, 4.441, 16.549], [3.434, 0.46, 11.815], [5.53, 7.815, 13.782], [1.027, 5.438, 12.258], [1.608, 3.939, 15.672], [3.589, 7.164, 19.356], [1.149, 1.396, 15.961], [9.447, 2.476, 16.559], [8.771, 6.936, 17.06], [3.991, 3.789, 16.099], [10.159, 8.636, 17.92], [4.2, 8.53, 17.568], [0.544, 2.277, 13.671], [5.652, 4.078, 14.712], [3.355, 1.777, 17.051], [0.727, 8.572, 14.974], [3.396, 3.757, 13.517], [8.274, 1.451, 20.372], [10.204, 4.945, 16.913], [10.205, 1.473, 11.632], [9.868, 5.042, 14.471]]}, "notes_on_the_results": {"known_limit": "Where our DFT code holds a lanthanide's 4f shell in the core, it uses pslibrary's PAW files with an added f projector. That projector was set by agreement with VASP, so a repeat in VASP isn't wholly independent. "}, "run_times": ["melt and quench of 2 cells with the learned potential PET-MAD, 64 runs (164 atoms): 1,977 to 4,476 s each on 4 vCPUs (AMD EPYC, Intel Xeon).", "r²SCAN relaxation in our DFT code, 128 runs (164 atoms): 141 to 1,120 s each on 16 vCPUs (AMD EPYC, Intel Xeon).", "HSE06 single point in our DFT code, 4 runs (164 atoms): 504 to 854 s each on 16 vCPUs (AMD EPYC, Intel Xeon)."]}